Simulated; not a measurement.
{"property": "core-level binding energies and their shifts (XPS)", "surface": "hydroxylated α-Al₂O₃(0001), with 15.3 bridging OH per nm²", "species": "Al(OMe)3 (trimethoxoaluminium), adsorbed whole. Its Al is bonded to 1 O of the surface. It accepts 4 hydrogen bonds.", "structure_from": "r²SCAN+rVV10 in our DFT code relaxed it, after a search with a learned potential. It's the lowest structure found in which the adsorbate stays whole, and its reactions, which may lead lower, weren't searched for. In that functional it lies at -2.70 eV from the clean slab and the free adsorbate.", "series": ["Core levels after adsorption of compounds of Al on hydroxylated α-Al₂O₃(0001), with 15.3 bridging OH per nm², changing the ligands", "Core levels after adsorption of Al(OMe)3 on the metals, nitrides and oxides that meet in selective deposition, changing the surface"], "slab": "The slab was cut from the bulk crystal, with 4 Al–O₃–Al layers, of which the lowest is held. Each outer Al was replaced by three H. Its back is bare and relaxed. Here its cell has 50 Al, 87 O, 30 H and 3 C in all, on 1.37 nm², which makes 0.73 of the added species per nm².", "definition": "A binding energy is the energy that takes one electron out of that atom's core shell, with the other electrons relaxed and the nuclei held, as in the main line of an X-ray photoelectron spectrum (XPS). It counts from the clean face's vacuum level, with the substrate's own lines held where they are on the clean face, as spectra are aligned in practice. A measured spectrum counts from the sample's Fermi level, and so lies several eV lower, so it's the distances between the lines here, the substrate's included, that compare with one. A shift is this line less the other, so that a positive one is a higher binding energy. Its initial-state part is the change in the depth of the shell's Kohn–Sham level without a hole, and its final-state part is the rest, which is negative where the hole is better screened. Satellites, multiplets and vibrations are left out.", "method": "Plane-wave PAW DFT in VASP 6.6.1, in r²SCAN, HSE06 and PBEsol, all on that one structure, with a cutoff of 450 eV, real-space projectors, Gaussian smearing of 0.05 eV, the Γ point, and the Coulomb kernel cut off across the vacuum. The PAW files are Al_GW, O, H and C. Each energy is the difference of two self-consistent total energies, with and without the hole (ΔSCF). The hole is spherical and has no spin, and the rest of the core is frozen. The runs have no spin. The electron leaves the slab. Our own classical correction turns the thin slab, with a hole in every cell, into a thick solid with one hole. It treats the hole as a charge in a layered dielectric (after Komsa and Pasquarello, Phys. Rev. Lett. 110, 095505, 2013), whose permittivity is the slab's own answer to a field in r²SCAN. With a hole the bands' fillings are held, with few or no empty bands, so VASP's warnings of too few bands and of their order are expected. The energy is minimised until a step gains under 3 meV, or for at most 16 steps (twice, if those still gain over 30), in PBEsol from the ground state's orbitals, and then in each other functional from the last one's. That aims at the state which grows out of the ground state, though where the hole pulls an empty level down, electrons can drift into it. Charges are Bader's, from critic2, and count the hole's own. They're only a rough guide to a shift, since a hole makes its atom's basin swell, and the border between two atoms of one element moves easily. So a species' gain of Bader electrons overstates what the hole draws from the slab, most of all where its atom is bonded to the surface. A bond here is a distance within about 0.4 Å of the sum of two covalent radii.", "scale": "The calculation gives only differences, so each functional is made to match one measured line of each element, which no shift depends on: Al 2p3/2 at 72.7 eV from the Fermi level in aluminium (as given by Preobrajenski et al., 2021), with HSE06 made to match r²SCAN on AlCl3 gas instead; O 1s at 539.9 eV in H2O gas (as given by Ozaki et al., 2016); C 1s at 290.84 eV in CH4 gas (as given by Wang and Chong, 2025). ", "known_errors": "Our lab check was on OH, water and small molecules on oxides, half of them on TiO₂. r²SCAN missed 14 measured shifts between two lines of one element in one sample by 0.30 eV on average, or 11% of their mean size (HSE06 by 0.31 eV and PBEsol by 0.29 eV), and by 1.1 at most, and had the right sign in 14 of the 14 of 0.2 eV or more. It missed 4 distances between lines of unlike elements by 0.34 eV on average, or 0.16% (HSE06 by 0.26 eV and PBEsol by 0.53 eV), and by 0.5 at most. That met our own marks. It had no case like this one, with such a species on this sort of substrate, so these values' errors may be larger. The scale of Al is set in a metallic crystal, and carries over to other materials less well. On such scales r²SCAN's binding energies of gases were off from measurements by -0.1 to +0.1 eV for Sn, -1.2 to -0.3 eV for Ti, -1.1 to -0.3 eV for Cr, +0.3 to +0.4 eV for Fe and +0.2 to +0.9 eV for Co (at most 0.3%), and no other element was tested. A distance between such a line and another element's has that error too, and shifts between like compounds should be surer. On the molecules by which we chose the PAW files, r²SCAN's shifts differed on average from those of all-electron PySCF, whose whole core relaxes, by 0.15 eV for Al (6%; 6 molecules; 0.09 eV in the final-state part alone), 0.03 eV for O (2%; 8 molecules; 0.05 eV in the final-state part alone) and 0.05 eV for C (1%; 10 molecules; 0.03 eV in the final-state part alone). In tests on a few insulators and semiconductors, a line moved by 0.03 eV on average and 0.16 at most with the holes twice as far apart, at the same coverage (21 holes, in PBEsol); by 0.03 eV on average and 0.10 at most with a thicker slab (9 holes, in PBEsol); by 0.01 eV on average and 0.08 at most with a finer k-mesh (15 holes, in PBEsol); by 0.03 eV on average and 0.13 at most with a cutoff of 600 eV and exact projectors (9 holes, in r²SCAN). Between our thin slabs of one compound, the distance of the substrate's own lines from each other varies by up to about 0.4 eV (0.7 in SrTiO₃). No shift of a surface species from a free molecule was checked against measurements, and such a one also has the error of the face's vacuum level. The lines are for this coverage, and include the field of the species in the other cells. In three PBEsol tests outside metals, a quarter of the coverage moved a line by 0.14 to 0.37 eV, or 14 to 27% of the species' change to the vacuum level. A line also depends on its structure: bonds 0.02 Å shorter moved one molecule's Hf 4f by 0.22 eV.", "substrate": {"about": "Its own lines are of a hole on one atom near the clean slab's middle, which is only 4 Å under its outermost atoms, moved by their initial-state shifts to the mean of that element's atoms there.", "binding_energy_eV": {"Al 2p3/2": {"r²SCAN": 77.52, "HSE06": 77.42, "PBEsol": 77.28}, "O 1s": {"r²SCAN": 534.24, "HSE06": 534.16, "PBEsol": 534.34}}, "standard_deviation_of_those_atoms'_levels_in_r²SCAN_eV": {"Al": 0.13, "O": 0.04}, "electronic_permittivity_in_the_slab's_middle_in_r²SCAN": 3.2, "change_of_the_vacuum_level_from_the_clean_face's_in_r²SCAN_eV": 0.18}, "lines": [{"line": "Al 2p3/2", "atom": "Al1", "which_is": "Al in Al(OMe)3, bonded to 3 O, and to O of the surface", "atoms_like_it_with_itself": 1, "bond_lengths_ang": {"O": [1.73, 1.74, 1.74], "surface O": [1.83]}, "height_over_the_clean_face's_outermost_heavy_atom_ang": 1.9, "binding_energy_eV": {"r²SCAN": 78.34, "HSE06": 78.28, "PBEsol": 78.19}, "shifts": [{"from": "the substrate's own line", "eV": {"r²SCAN": 0.81, "HSE06": 0.87, "PBEsol": 0.91}, "initial-state_part_in_r²SCAN_eV": 0.31, "final-state_part_in_r²SCAN_eV": 0.5}, {"from": "free Al(OMe)3's Al bonded to 3 O", "eV": {"r²SCAN": -1.91, "HSE06": -1.99, "PBEsol": -1.93}, "initial-state_part_in_r²SCAN_eV": -0.88, "final-state_part_in_r²SCAN_eV": -1.03}], "in_r²SCAN": {"bader_charge_without_and_with_the_hole_e": [2.48, 2.96], "species'_gain_of_bader_electrons_with_the_hole": 0.18, "correction_for_the_hole's_images_already_included_eV": 2.51}}, {"line": "O 1s", "atom": "O2", "which_is": "O in Al(OMe)3, bonded to C and Al", "atoms_like_it_with_itself": 3, "bond_lengths_ang": {"C": [1.41], "Al": [1.74]}, "hydrogen_bonds": ["accepted from O, 1.99 Å from the H"], "height_over_the_clean_face's_outermost_heavy_atom_ang": 2.4, "binding_energy_eV": {"r²SCAN": 536.01, "HSE06": 535.95, "PBEsol": 536.12}, "shifts": [{"from": "the substrate's own line", "eV": {"r²SCAN": 1.77, "HSE06": 1.79, "PBEsol": 1.78}, "initial-state_part_in_r²SCAN_eV": 1.05, "final-state_part_in_r²SCAN_eV": 0.72}, {"from": "free Al(OMe)3's O bonded to C and Al", "eV": {"r²SCAN": -1.57, "HSE06": -1.6, "PBEsol": -1.57}, "initial-state_part_in_r²SCAN_eV": -0.61, "final-state_part_in_r²SCAN_eV": -0.96}], "in_r²SCAN": {"bader_charge_without_and_with_the_hole_e": [-1.38, -0.77], "species'_gain_of_bader_electrons_with_the_hole": 0.1, "range_of_the_like_atoms'_initial-state_shifts_from_this_one_eV": [-0.23, 0.16], "correction_for_the_hole's_images_already_included_eV": 2.59}}, {"line": "C 1s", "atom": "C3", "which_is": "C in Al(OMe)3, bonded to 3 H and O", "atoms_like_it_with_itself": 3, "bond_lengths_ang": {"H": [1.09, 1.1, 1.1], "O": [1.41]}, "height_over_the_clean_face's_outermost_heavy_atom_ang": 3.5, "binding_energy_eV": {"r²SCAN": 291.02, "HSE06": 291.02, "PBEsol": 290.97}, "shifts": [{"from": "free Al(OMe)3's C bonded to 3 H and O", "eV": {"r²SCAN": -1.17, "HSE06": -1.19, "PBEsol": -1.19}, "initial-state_part_in_r²SCAN_eV": -0.34, "final-state_part_in_r²SCAN_eV": -0.83}], "in_r²SCAN": {"bader_charge_without_and_with_the_hole_e": [0.52, -0.55], "species'_gain_of_bader_electrons_with_the_hole": 0.09, "range_of_the_like_atoms'_initial-state_shifts_from_this_one_eV": [-0.2, 0.02], "correction_for_the_hole's_images_already_included_eV": 2.68}}, {"line": "O 1s", "atom": "O4", "which_is": "surface O bonded to H and 2 Al, and to Al of the species", "atoms_like_it_with_itself": 1, "bond_lengths_ang": {"H": [0.99], "Al": [1.92, 2.16], "species Al": [1.83]}, "hydrogen_bonds": ["donated to O, 2.00 Å from the H", "donated to O, 2.02 Å from the H"], "height_over_the_clean_face's_outermost_heavy_atom_ang": 0.1, "binding_energy_eV": {"r²SCAN": 536.82, "HSE06": 536.75, "PBEsol": 536.76}, "shifts": [{"from": "the substrate's own line", "eV": {"r²SCAN": 2.58, "HSE06": 2.59, "PBEsol": 2.42}, "initial-state_part_in_r²SCAN_eV": 1.98, "final-state_part_in_r²SCAN_eV": 0.6}], "in_r²SCAN": {"bader_charge_without_and_with_the_hole_e": [-1.55, -0.96], "correction_for_the_hole's_images_already_included_eV": 2.28}}], "agreement_of_the_functionals": {"shifts_whose_sign_they_agree_on": 6, "shifts_whose_sign_they_disagree_on": 0, "their_mean_span": "0.07 eV, or 4% of the shifts' mean size"}, "clean_face's_top_atoms'_binding_energies_in_r²SCAN_eV": ["O bonded to H and 2 Al, 0.0 Å deep: 535.89", "Al bonded to 6 O, 0.9 Å deep: 77.47", "Al bonded to 6 O, 1.2 Å deep: 77.80", "O bonded to 4 Al, 2.2 Å deep: 534.48"], "structure": {"about": "In Å, with z along the outward normal. The atoms with lines are numbered, and the rest of the species and the slab's nearest atoms follow.", "cell_ang": [[12.576, 0.0, 0.0], [-6.288, 10.891, 0.0], [0.0, 0.0, 22.0]], "atoms": ["Al1 0.00 0.00 0.00", "O2 0.62 -1.55 0.47", "C3 -2.19 0.86 1.57", "O4 0.00 -0.07 -1.83", "O -1.67 0.37 0.36", "H -1.51 1.59 2.03", "H -3.15 1.37 1.37", "H -2.38 0.05 2.28", "C 0.72 -2.05 1.78", "H -0.26 -2.32 2.18", "H 1.17 -1.31 2.47", "H 1.35 -2.94 1.80", "C 2.27 1.31 1.06", "O 0.96 1.33 0.54", "H 2.28 1.74 2.07", "H 2.94 1.90 0.43", "H 2.67 0.29 1.14", "H 0.73 0.56 -2.06", "H -2.54 -0.24 -1.06", "Al 0.28 -1.66 -2.86", "H -1.75 1.66 -1.06", "H 1.05 2.46 -1.05", "H 1.84 -1.96 -1.05", "Al -1.59 0.46 -3.20", "H 3.08 0.07 -1.10", "H -0.46 -2.92 -1.06", "O 3.45 3.01 -1.91", "O -1.78 1.90 -1.99", "O 1.38 -0.67 -4.06", "O -1.10 -1.14 -4.05", "O -2.68 -0.51 -1.99", "O 1.81 -2.10 -2.00", "O 2.72 0.36 -1.94", "O -0.85 -2.71 -1.92", "O 0.90 2.57 -2.00", "O -0.36 1.57 -4.07", "H 5.55 1.26 -1.06", "H 4.21 3.63 -1.88", "H 2.11 4.73 -1.08", "Al -0.64 3.05 -2.80", "Al 3.85 1.50 -2.82"]}, "run_times": ["the ground state of a slab in VASP, in PBEsol and then r²SCAN and then HSE06, with its answer to a field (170 atoms): 1,588 s on 16 vCPUs (AMD EPYC).", "a core hole of a slab in VASP, in PBEsol and then r²SCAN and then HSE06, 4 runs (170 atoms): 1,142 to 5,150 s each on 16 vCPUs (AMD EPYC)."]}